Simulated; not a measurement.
{"material": "amorphous SiO₂/largely crystalline HfO₂ with an oxide layer of 50% Ac and 50% Ge", "family": "dipole layers between amorphous silica and largely crystalline hafnia", "design": {"dopant": "Ge", "codopant": "Ac", "share": 50}, "added_cations_1e14_per_cm2": {"Ac": 3.63, "Ge": 3.63}, "method": "Learned potentials made this structure. NEP89 quenched the two films, and PET-MAD relaxed them, and then, with every mass set to 25 u, melted the middle of the stack at 5000 K, held it at 3200 K for 4.5 ps, cooled it to 1400 K in 9 ps and then to 100 K, and relaxed it. r²SCAN at 500 eV (PAW, Γ point, dipole correction) then relaxed it for up to 12 steps, towards 0.12 eV/Å. Atoms tagged 0 stayed where the potentials put them, and those tagged 2 moved as one body. The undoped stacks' and crystalline oxides' values were calculated beforehand in the DFT code, with the same PAW files. A threshold shift is the vacuum step of a blank, which is the same stack with a layer of HfO₂, less this stack's.", "check_against_measurements": "This method missed its check: for six elements, differences between mean shifts were 0.32 V off, where 0.25 was allowed and predicting no change gives 0.44. That supports a large change's direction, and not its size. The other quantities are unchecked. No measured shift was compared for Ac. No measured shift was compared for Ge.", "limits": "There is no silicon channel, gate metal or fixed charge, and the layer was put at the interface by hand. The potentials have no explicit long-range electrostatics. PET-MAD's energies favour large dipoles more than r²SCAN's do, so it probably exaggerates differences between layers. The slab's free faces can set its gap. The melt's height is fixed by an assumed volume for each oxide, which the added thickness mostly repeats.", "note": "This is one small glass. Its step scatters from glass to glass by 0.6 to 1.2 V, depending on the layer, so only the mean of many is a prediction. A state's shares are as the DFT code divides it among the atoms, and another division would give other shares.", "zero_of_the_shifts": "The blank only adds HfO₂ to HfO₂, which should shift nothing, yet its vacuum step lies 0.26 ± 0.05 V from that of the stack with no layer, for an unknown cause. So the zero of these shifts is unsure by about that much, and those from the blank were mostly more negative than the measured ones.", "threshold_shift_of_all_cells_V": {"mean": -0.442, "standard_error": 0.082, "cells": 124, "mean_from_the_stack_with_no_layer": -0.177}, "r2SCAN": {"vacuum_step_hafnia_less_silica_eV": -0.339, "slab_gap_eV": 3.872, "highest_filled_state_shares": {"Si": 0.01, "O": 0.95, "Hf": 0.01, "Ac": 0.01, "Ge": 0.02}, "lowest_empty_state_shares": {"Si": 0.06, "O": 0.63, "Hf": 0.06, "Ac": 0.05, "Ge": 0.18}, "threshold_shift_V": -1.189, "largest_force_left_eV_per_angstrom": 0.063, "dopants": {"Ac": {"effective_coordination_number": 4.73, "oxygen_bond_angstrom": 2.495, "share_of_its_oxygens_on_Si": 0.42, "share_of_its_oxygens_on_Hf": 0.58}, "Ge": {"effective_coordination_number": 3.95, "oxygen_bond_angstrom": 1.751, "share_of_its_oxygens_on_Si": 0.31, "share_of_its_oxygens_on_Hf": 0.23}}, "Si_O_Si_bridges": 42, "oxygens_on_one_Si": 12, "O_O_bonds": 0}, "structure_from_the_learned_potentials": {"cell_angstrom": [10.5, 10.5, 30.0], "elements": "Si O O O O O O O O O Si O Si O O Si Si Si O O O O Si O O O O O Si O O Si O O O Si Si O O O O O O O O Si O Si O O Si Si Si O Si Si Si Si O O Si O O Si O O O Si O O Si O O O Hf Hf Hf O O Hf Hf O O O O Hf O O O Hf O O Hf O O O Hf O O Hf Hf Hf O Hf O O O O Hf O Hf O O O Hf Hf O O O O Hf O Hf O Hf O O O O Hf O O O O O O O Hf O O O O Hf Hf O O Ac Ac O Ge Ac Ac O O O O O O O O O O Ge O Ge Ge", "tags": "1011111110001011000010010010010011111100010010001011111110001100110001112112111111112222111212121212212112212222211121222121221212221121112112221111111111111111111111", "positions_angstrom": [[6.548, 4.578, 12.125], [1.604, 3.578, 8.886], [8.781, 1.651, 10.02], [1.627, 2.877, 11.378], [7.572, 5.822, 12.411], [7.945, 9.653, 10.007], [7.476, 0.606, 12.091], [5.65, 4.862, 10.799], [5.325, 10.238, 10.958], [5.848, 6.997, 9.248], [1.526, 3.075, 7.352], [8.261, 9.441, 5.621], [8.28, 1.928, 11.556], [1.726, 1.472, 7.287], [9.506, 7.494, 12.347], [0.453, 8.184, 12.027], [8.939, 3.014, 6.268], [4.393, 4.19, 7.294], [9.164, 0.213, 7.744], [5.529, 4.785, 6.236], [3.496, 1.636, 9.97], [5.599, 0.946, 6.45], [9.341, 0.075, 6.127], [0.77, 9.326, 13.078], [7.541, 5.536, 7.806], [2.897, 3.779, 6.689], [1.932, 6.215, 16.537], [0.413, 10.182, 5.865], [8.28, 0.438, 9.065], [3.838, 7.605, 13.398], [4.138, 5.215, 8.527], [7.196, 8.347, 6.254], [1.557, 7.011, 12.117], [7.02, 8.383, 11.978], [1.021, 0.911, 9.8], [0.481, 3.016, 12.529], [1.372, 9.815, 9.688], [4.234, 2.298, 13.87], [1.435, 9.415, 8.105], [3.192, 10.084, 6.217], [8.231, 4.339, 5.564], [9.656, 2.119, 12.319], [5.116, 2.912, 7.99], [6.744, 0.899, 8.78], [8.3, 6.825, 10.08], [7.1, 5.345, 6.246], [7.702, 2.66, 7.291], [7.386, 6.855, 8.75], [2.844, 9.711, 10.462], [7.171, 6.848, 5.566], [1.943, 2.276, 9.938], [4.806, 5.894, 9.854], [3.058, 5.109, 16.948], [7.319, 3.206, 11.775], [4.127, 0.102, 9.919], [8.086, 7.161, 11.653], [6.905, 9.841, 11.259], [1.708, 10.411, 6.849], [7.702, 8.119, 7.783], [9.097, 1.572, 5.476], [1.34, 7.677, 17.021], [10.302, 7.591, 16.498], [4.488, 10.1, 8.446], [6.295, 1.896, 7.588], [0.401, 8.831, 10.5], [1.201, 2.066, 13.671], [5.653, 8.899, 6.271], [4.717, 10.113, 6.837], [10.487, 3.394, 6.778], [3.077, 5.022, 12.91], [3.114, 6.596, 12.368], [3.743, 6.59, 10.841], [4.808, 6.037, 24.524], [1.318, 5.994, 20.825], [5.243, 6.193, 19.184], [6.246, 9.54, 22.997], [0.006, 9.701, 19.293], [1.307, 7.982, 18.652], [3.734, 9.607, 20.693], [8.159, 1.04, 20.406], [2.518, 7.728, 20.403], [2.474, 4.335, 18.279], [6.545, 2.488, 20.781], [9.097, 8.406, 18.735], [2.366, 6.039, 24.473], [0.996, 2.539, 22.992], [10.058, 9.539, 24.524], [5.132, 0.79, 22.706], [4.937, 9.421, 17.215], [5.64, 2.27, 18.738], [9.616, 0.927, 18.957], [10.38, 7.789, 22.709], [5.264, 9.457, 19.289], [5.133, 7.788, 22.71], [4.008, 7.822, 19.047], [10.382, 4.29, 22.708], [8.602, 6.846, 17.571], [2.366, 2.539, 24.465], [6.623, 7.681, 18.77], [8.912, 4.287, 24.101], [6.249, 2.539, 23.002], [7.577, 4.394, 20.43], [10.058, 6.038, 24.524], [7.939, 7.901, 20.429], [1.236, 9.472, 20.869], [5.132, 4.288, 22.71], [2.408, 0.786, 22.51], [2.363, 8.786, 16.409], [0.997, 6.04, 22.998], [2.366, 9.542, 24.471], [3.66, 4.286, 24.098], [7.617, 2.541, 24.48], [7.66, 4.284, 22.517], [6.48, 6.163, 20.935], [2.586, 4.272, 20.422], [3.217, 0.052, 17.091], [7.66, 0.794, 22.517], [1.357, 2.572, 20.724], [7.659, 7.788, 22.516], [4.807, 9.538, 24.521], [3.66, 0.787, 24.096], [8.602, 5.982, 19.621], [6.246, 6.037, 23.0], [6.725, 0.584, 19.062], [3.661, 7.787, 24.099], [7.616, 9.542, 24.471], [4.602, 1.821, 16.752], [2.41, 4.29, 22.511], [9.058, 9.685, 20.799], [8.911, 7.788, 24.1], [10.06, 2.537, 24.521], [10.38, 0.788, 22.706], [0.779, 3.62, 15.977], [8.979, 2.997, 20.265], [4.807, 2.536, 24.524], [3.82, 5.864, 20.534], [1.768, 0.37, 18.595], [2.774, 0.907, 20.362], [7.617, 6.04, 24.472], [4.208, 0.696, 18.857], [6.072, 4.324, 19.012], [2.409, 7.788, 22.515], [0.997, 9.539, 22.996], [8.912, 0.788, 24.1], [9.366, 5.077, 17.236], [6.886, 1.285, 14.965], [5.208, 7.77, 15.566], [10.38, 3.214, 18.328], [5.692, 4.566, 13.516], [8.008, 2.36, 15.851], [9.786, 5.467, 14.824], [2.682, 10.496, 13.289], [7.358, 2.611, 17.445], [9.61, 1.473, 15.998], [8.323, 3.698, 14.839], [3.899, 2.71, 20.137], [7.417, 7.028, 16.0], [1.946, 0.869, 15.71], [6.474, 9.276, 20.898], [4.458, 5.898, 17.269], [0.174, 4.488, 12.929], [3.51, 4.296, 15.594], [5.175, 1.39, 15.157], [4.454, 10.312, 14.849], [0.686, 2.025, 15.371], [4.066, 4.069, 13.97]]}, "structure_after_r2SCAN": {"cell_angstrom": [10.5, 10.5, 30.0], "elements": "Si O O O O O O O O O Si O Si O O Si Si Si O O O O Si O O O O O Si O O Si O O O Si Si O O O O O O O O Si O Si O O Si Si Si O Si Si Si Si O O Si O O Si O O O Si O O Si O O O Hf Hf Hf O O Hf Hf O O O O Hf O O O Hf O O Hf O O O Hf O O Hf Hf Hf O Hf O O O O Hf O Hf O O O Hf Hf O O O O Hf O Hf O Hf O O O O Hf O O O O O O O Hf O O O O Hf Hf O O Ac Ac O Ge Ac Ac O O O O O O O O O O Ge O Ge Ge", "tags": "1011111110001011000010010010010011111100010010001011111110001100110001112112111111112222111212121212212112212222211121222121221212221121112112221111111111111111111111", "positions_angstrom": [[6.662, 4.57, 12.043], [1.604, 3.578, 8.886], [8.804, 1.629, 10.027], [1.696, 2.879, 11.357], [7.715, 5.782, 12.251], [7.953, 9.644, 9.983], [7.538, 0.561, 12.103], [5.746, 4.799, 10.706], [5.366, 10.222, 10.948], [5.848, 6.997, 9.248], [1.526, 3.075, 7.352], [8.261, 9.441, 5.621], [8.358, 1.886, 11.588], [1.726, 1.472, 7.287], [9.58, 7.507, 12.304], [0.509, 8.24, 12.007], [8.939, 3.014, 6.268], [4.393, 4.19, 7.294], [9.164, 0.213, 7.744], [5.529, 4.785, 6.236], [3.53, 1.628, 9.922], [5.599, 0.946, 6.45], [9.341, 0.075, 6.127], [0.778, 9.374, 13.067], [7.541, 5.536, 7.806], [2.897, 3.779, 6.689], [2.641, 6.603, 16.587], [0.413, 10.182, 5.865], [8.28, 0.438, 9.065], [3.88, 7.812, 13.376], [4.138, 5.215, 8.527], [7.196, 8.347, 6.254], [1.622, 7.065, 12.151], [7.079, 8.35, 11.949], [1.043, 0.917, 9.778], [0.593, 2.942, 12.545], [1.407, 9.826, 9.692], [4.43, 2.489, 13.948], [1.435, 9.415, 8.105], [3.192, 10.084, 6.217], [8.231, 4.339, 5.564], [9.749, 2.061, 12.33], [5.116, 2.912, 7.99], [6.744, 0.899, 8.78], [8.374, 6.871, 10.011], [7.1, 5.345, 6.246], [7.702, 2.66, 7.291], [7.386, 6.855, 8.75], [2.871, 9.69, 10.445], [7.171, 6.848, 5.566], [1.982, 2.266, 9.932], [4.841, 5.863, 9.863], [3.689, 5.454, 17.049], [7.391, 3.161, 11.787], [4.144, 0.09, 9.936], [8.179, 7.162, 11.595], [6.936, 9.821, 11.253], [1.708, 10.411, 6.849], [7.702, 8.119, 7.783], [9.097, 1.572, 5.476], [1.976, 8.035, 17.023], [10.935, 7.896, 16.546], [4.488, 10.1, 8.446], [6.295, 1.896, 7.588], [0.425, 8.834, 10.474], [1.365, 1.989, 13.658], [5.653, 8.899, 6.271], [4.717, 10.113, 6.837], [10.487, 3.394, 6.778], [3.144, 5.197, 13.128], [3.193, 6.701, 12.426], [3.829, 6.544, 10.911], [5.526, 6.389, 24.598], [2.002, 6.389, 20.904], [5.943, 6.522, 19.285], [6.965, 9.892, 23.072], [0.672, 10.036, 19.37], [2.047, 8.398, 18.636], [4.428, 9.986, 20.772], [8.809, 1.351, 20.458], [3.191, 8.081, 20.482], [3.046, 4.681, 18.343], [7.216, 2.817, 20.852], [9.827, 8.681, 18.838], [3.084, 6.391, 24.547], [1.715, 2.891, 23.066], [10.777, 9.891, 24.598], [5.85, 1.142, 22.78], [5.438, 9.698, 17.318], [6.295, 2.617, 18.807], [10.224, 1.21, 18.974], [11.099, 8.141, 22.784], [5.921, 9.813, 19.365], [5.851, 8.14, 22.785], [4.718, 8.142, 19.209], [11.1, 4.642, 22.782], [9.26, 7.154, 17.627], [3.084, 2.892, 24.54], [7.305, 8.034, 18.841], [9.631, 4.64, 24.175], [6.968, 2.891, 23.076], [8.276, 4.729, 20.503], [10.777, 6.391, 24.598], [8.625, 8.244, 20.494], [1.929, 9.803, 20.939], [5.85, 4.64, 22.784], [3.126, 1.139, 22.584], [2.888, 9.164, 16.261], [1.716, 6.392, 23.072], [3.085, 9.895, 24.545], [4.378, 4.639, 24.172], [8.336, 2.894, 24.554], [8.378, 4.637, 22.591], [7.174, 6.518, 21.015], [3.227, 4.619, 20.489], [3.807, 0.436, 17.183], [8.378, 1.146, 22.591], [2.033, 2.904, 20.84], [8.377, 8.141, 22.59], [5.526, 9.89, 24.596], [4.378, 1.139, 24.17], [9.28, 6.309, 19.703], [6.965, 6.39, 23.074], [7.376, 0.925, 19.111], [4.38, 8.139, 24.174], [8.335, 9.894, 24.545], [5.08, 2.07, 16.73], [3.128, 4.643, 22.586], [9.756, 10.024, 20.881], [9.63, 8.14, 24.174], [10.779, 2.89, 24.595], [11.099, 1.14, 22.78], [1.322, 3.913, 15.855], [9.632, 3.305, 20.273], [5.526, 2.888, 24.598], [4.504, 6.149, 20.598], [2.412, 0.75, 18.711], [3.446, 1.277, 20.442], [8.336, 6.392, 24.547], [4.866, 1.062, 18.922], [6.769, 4.663, 19.112], [3.128, 8.141, 22.59], [1.715, 9.891, 23.07], [9.631, 1.14, 24.175], [9.966, 5.374, 17.267], [7.288, 1.735, 14.855], [5.821, 8.057, 15.672], [11.027, 3.476, 18.298], [5.829, 4.721, 13.423], [8.402, 2.766, 15.811], [10.325, 5.749, 14.784], [2.818, 10.188, 13.772], [7.766, 2.934, 17.416], [9.991, 1.889, 16.033], [8.637, 4.168, 14.891], [4.545, 3.088, 20.189], [8.036, 7.345, 16.087], [2.333, 1.181, 15.909], [7.184, 9.654, 20.963], [5.099, 6.204, 17.401], [0.305, 4.415, 12.948], [4.113, 4.602, 15.731], [5.575, 1.659, 15.086], [4.989, 10.522, 14.873], [1.097, 2.29, 15.364], [4.271, 4.246, 14.048]]}, "run_times": ["melt and quench of 2 cells with the learned potential PET-MAD, 64 runs (166 atoms): 2,563 to 6,130 s each on 4 vCPUs (AMD EPYC, Intel Xeon).", "r²SCAN relaxation, 128 runs (166 atoms): 280 to 3,673 s each on 16 vCPUs (AMD EPYC, Intel Xeon).", "HSE06 single point, 4 runs (166 atoms): 729 to 1,142 s each on 16 vCPUs (AMD EPYC)."]}